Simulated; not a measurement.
{"fragment": "CH3NC", "formula": "C2H3N", "face": "C49-TiSi₂(021)", "about": "Part of a network of reactions for the thermal atomic layer deposition of TiSi2 on itself. The slab was cut from the crystal at rev-vdW-DF2's lattice (a = 3.537, b = 13.585, c = 3.572 Å), and is 8.6 Å thick, with its lowest 56% of atoms held and Si outermost. In rev-vdW-DF2 it had the lowest surface energy, by only 0.1%, of 34 endings of 9 low-index faces that aren't polar, each in its smallest cell, at chemical potentials midway between those of the film's equilibria with its two neighbouring solids. In rev-vdW-DF2's tests of this slab with Cl, CO and an adatom, a finer k-mesh than the energies' moved an energy of adsorption by up to 0.010 eV (0.7%), a wider cell (where the site was the same) by 0.01 eV (0.8%), and more held layers by 0.04 eV (3.3%), where the percentages are of those energies' mean size. By rev-vdW-DF2's static energies this ending would take up more Si even at the film's Si-poor limit, so a lone fragment here binds to a face that would probably be partly covered. The solid TiSi2 of a cycle's reactions is the usual form, against which this one's static energy is -0.015 eV an atom in rev-vdW-DF2. The film is taken to be this form of the crystal, though it may grow in another, or be amorphous.", "method": "Plane-wave PAW DFT. rev-vdW-DF2 made the structures and vibrations, from starts that learned potentials proposed, and r²SCAN+rVV10, optB88-vdW and RPBE are single points on those structures. optB88-vdW is close kin to rev-vdW-DF2, so their agreement shows little, and RPBE has no dispersion, so it binds large fragments too weakly. A star marks what is adsorbed. Each fragment is alone in its cell on a clean face, where a film that grows is crowded and rough. Energies are electronic, with no zero-point energy unless they say so. The slab is Ti30Si60, with its lowest 50 atoms held, in a cell of 1.36 nm² by 25 Å, with a dipole correction. Its k-mesh is 2×2 shifted for structures and 3×3 for energies, which are extrapolated from a Gaussian smearing of 0.2 eV. Each energy had a search for lower electronic states. rev-vdW-DF2's also tested for a magnet, and the other methods have spin only where it found one. Free molecules and solids were relaxed in rev-vdW-DF2 too, in cells and meshes of their own, and each method has one cutoff for them and the slab. Atoms count as bonded within 1.22 times the sum of their covalent radii plus 0.1 Å, and hollows of different stacking aren't told apart. Wavenumbers are with the slab held still, so by the reduced mass the stretch of a bond to one of its atoms is too low, by up to about half where that atom is much the lighter.", "search": "The learned potential PET-MAD relaxed 112 starts, which were made by docking it at random sites. It then tried 64 changes to the lowest. Another learned potential relaxed 144 more starts. DFT relaxed 3 of the proposed structures.", "known_errors": ["Against 9 binding energies of H, O and small molecules on Ru, Rh and Ir, derived from measurements, the mean absolute error was 0.33 eV (29% of the mean size) in rev-vdW-DF2, 0.49 (43%) in r²SCAN+rVV10, 0.33 (29%) in optB88-vdW and 0.29 (25%) in RPBE. In rev-vdW-DF2, all of them were too strong. RPBE's error is mostly that of NH₃ and two alkanes, which it binds too weakly or not at all. In rev-vdW-DF2, 7 differences between them of over 0.2 eV (0.61 on average) were 25% off, and 100% had the right sign. So rev-vdW-DF2 missed our pass mark (0.2 eV and 25%, with differences under 50% off and 85% right in sign). Trends between faces are barely tested. No measured case had a halogen, a precursor or a large ligand, or was on Mo or a compound.", "A random 75 early fragments were searched again, about three times as hard and from another seed. In rev-vdW-DF2 that found a state over 0.1 eV lower (3% of a mean formation energy) in 6 of them, by at most 0.8 eV. The larger ones among them had had about 50 to 65 starts on PET-MAD, where later ones have 112."], "formation_energy_eV": {"reaction": "2 CH4(g) + NH3(g) → CH3NC* + 4 H2(g)", "rev-vdW-DF2": 2.36, "r²SCAN+rVV10": 2.79, "optB88-vdW": 2.33, "RPBE": 3.52, "range": "1.19 eV, 43% of their mean size (0.46 eV without RPBE)", "signs": "agree"}, "in_rev-vdW-DF2": {"bonded": "C to 1 Si and 2 Ti; N to 1 Si and 1 Ti", "bonds_to_the_slab_Å": {"C1–Si(s)": [1.91], "C1–Ti(s)": [2.15, 2.19], "N2–Si(s)": [1.89], "N2–Ti(s)": [2.19]}, "own_bonds_Å": {"C1–N2": 1.4, "N2–C3": 1.48, "C3–H4": 1.1, "C3–H5": 1.1, "C3–H6": 1.1}, "bader_charge_e": -1.79, "bader_charges_e": {"C1": -0.79, "N2": -1.4, "C3": 0.31, "H4": 0.03, "H5": 0.03, "H6": 0.03}, "work_function_eV": {"clean": 4.95, "with_it": 4.58}, "d_band_centre_of_the_bonded_atoms_when_clean_eV": 1.01, "largest_move_of_a_slab_atom_Å": 0.19, "wavenumbers_cm-1": "133 185 214 293 347 408 457 589 906 1082 1120 1154 1395 1418 1436 2925 2995 3015", "poses_and_their_eV_above_it_on_the_structures_mesh": [["C to 1 Si and 2 Ti; N to 1 Si and 1 Ti", 0.0], ["C to 1 Si and 2 Ti; N to 1 Si and 1 Ti", 0.17], ["C to 2 Si and 2 Ti; N to 1 Si and 1 Ti", 0.28]], "structure_Å": "C1 0.00 0.00 0.28; N2 -1.35 0.07 0.68; C3 -1.69 0.58 2.02; H4 -1.05 1.44 2.26; H5 -1.52 -0.21 2.77; H6 -2.74 0.89 2.04; Ti(s) -1.09 1.26 -1.13; Ti(s) 1.38 -1.02 -1.01; Si(s) 1.27 1.42 0.18; Si(s) -2.68 -0.75 -0.37"}, "run_times": ["a search for a fragment's poses with the learned potential PET-MAD (96 atoms): 549 s on 16 vCPUs (AMD EPYC).", "relaxations with a learned potential, and not DFT (96 atoms): 9 s on one shared H100.", "rev-vdW-DF2 relaxation of a slab, 4 runs (90 to 96 atoms): 52 to 170 s each on 16 vCPUs (AMD EPYC, Intel Xeon).", "rev-vdW-DF2 single point on a slab, with a search for lower electronic states, 3 runs (90 to 96 atoms): 31 to 311 s each on 16 vCPUs (AMD EPYC, Intel Xeon).", "r²SCAN+rVV10 single point on a slab, with a search for lower electronic states, 2 runs (90 to 96 atoms): 119 to 192 s each on 16 vCPUs (AMD EPYC).", "optB88-vdW single point on a slab, with a search for lower electronic states, 2 runs (90 to 96 atoms): 33 to 139 s each on 16 vCPUs (AMD EPYC, Intel Xeon).", "RPBE single point on a slab, with a search for lower electronic states, 2 runs (90 to 96 atoms): 44 to 50 s each on 16 vCPUs (AMD EPYC).", "rev-vdW-DF2 force constants of an adsorbate by finite differences in the DFT code (96 atoms): 741 s on 16 vCPUs (Intel Xeon)."]}